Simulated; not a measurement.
{"formula": "ThCo2GeC", "space_group": "Cmcm", "property": "orbital make-up of the electronic states", "method": {"name": "r²SCAN, with Löwdin's projections of the states", "program": "our DFT code", "known_error": "In our tests on 61 crystals, our DFT code and VASP agreed within 0.05 eV on a centre and 1 point on a share nine times in ten, but another choice of orbitals often changes a share by 10 to 60% of itself, and typically moves a centre by 0.1 eV, or by 0.3 for an early metal's d and 0.7 for a metal's p."}, "notes": ["Our DFT code projects the states on free atoms' orbitals, made orthogonal by Löwdin's method, and our own script averages over energy, so counts and shares are approximate.", "A shell's centre is the mean energy of the middle 80% of its filled states, over all its element's atoms, and its marks are the means around their 10% and 90% points. Its count includes its share of the bonds, so a formally empty shell has one too.", "Energies are from the Fermi level, and states are counted down to −12 eV, or −17 for Th 6d, Ge 4s, Ge 4p and C 2p. A shell may have gaps between its marks, so its centre is a mean and needn't be a level. Weight in a distant band can pull a mark far out, and the centre too.", "Densities of states are of both spins, and are converged to about 5%, except beside narrow peaks and in dips. Those at the Fermi level are averaged over about 0.1 eV, so beside a steep edge they take in its tail.", "The rest of the states lies in shells that aren't named, such as most elements' outer s, or in no orbital, as between the atoms. Most metals' empty p shells aren't projected on, so their neighbours' counts and shares take in part of that weight.", "The d shell of Th is wide enough to take in part of the neighbours' states, so its weight in the filled states and at the Fermi level can be too high.", "The f shell of Th is empty in the free atom, so its count is mixed in from other states, and its weight in the filled states and at the Fermi level depends much on the projection.", "These states are calculated without spin–orbit coupling, which would split Th 5f and Th 6d.", "The remaining notes are on the crystal's structure and ground state.", "r²SCAN puts the magnetic metals Cr, Fe and Co too low in energy beside many of their compounds, so one that has been made can seem unstable, most of all where that element is among its competing phases.", "r²SCAN can give a metal moments that are too large, or that the real one lacks, and can choose the wrong order."], "caution": "The crystal's structure or ground state is in some doubt; see the notes after the results.", "structure": {"cell": {"a": 3.904, "b": 10.958, "c": 6.843}, "sites": [["Th", "4c", 0, 0.4404, 0.25], ["Co", "8f", 0, 0.1592, 0.056], ["Ge", "4c", 0, 0.7226, 0.25], ["C", "4a", 0, 0, 0]], "relaxed_in": "r²SCAN", "starting_structure": "a calculated one from the Alexandria database"}, "values": {"filled_shells": {"Th 6d": {"electrons_per_atom": 2.7, "centre_eV": null, "lower_mark_eV": null, "upper_mark_eV": -0.9}, "Th 5f": {"electrons_per_atom": 0.6, "centre_eV": -2.42, "lower_mark_eV": -6.7, "upper_mark_eV": -0.4}, "Co 3d": {"electrons_per_atom": 7.8, "centre_eV": -2.42, "lower_mark_eV": -4.6, "upper_mark_eV": -0.9}, "Ge 4s": {"electrons_per_atom": 1.4, "centre_eV": -9.5, "lower_mark_eV": -10.1, "upper_mark_eV": -6.0}, "Ge 4p": {"electrons_per_atom": 3.0, "centre_eV": -3.65, "lower_mark_eV": -5.7, "upper_mark_eV": -1.4}, "C 2p": {"electrons_per_atom": 3.1, "centre_eV": -4.15, "lower_mark_eV": -5.7, "upper_mark_eV": -1.5}}, "states_at_the_fermi_level_per_eV_per_atom": 0.54, "mean_states_per_eV_per_atom_in_ranges_from_the_fermi_level": {"−1.5 to 0 eV": 0.72, "−0.3 to 0 eV": 0.38, "0 to 0.3 eV": 0.76, "0 to 1.5 eV": 0.77}, "shares_at_the_fermi_level_percent": {"Co 3d": 55, "Th 6d": 13, "C 2p": 11, "Th 5f": 10, "Ge 4p": 6, "Ge 4s": 1, "the rest": 4}, "states_at_the_fermi_level_per_eV_per_atom_of_its_element": {"Th 6d": 0.35, "Th 5f": 0.27, "Co 3d": 0.75, "Ge 4s": 0.031, "Ge 4p": 0.18, "C 2p": 0.29}}, "ground_state": {"method": "r²SCAN", "program": "our DFT code", "energy_above_hull_meV_per_atom": 40, "magnetic_order": "antiferromagnetic"}, "notes_on_the_results": {"notes": ["Part of Th 6d lies far down, among the s bands, which pull its lower mark down to −10.1 eV, and can pull its centre too, which comes out at −3.81 eV, so neither is given as a value.", "Within 1.5 eV of the Fermi level the density of states, per eV and atom and averaged over about 0.1 eV, is highest (1.36) at the lower end of that range. Within 1.5 eV of the Fermi level it is lowest (0.34) at −0.20 eV.", "The remaining notes are on the crystal's structure and ground state.", "In its magnetic order, a distortion strains the crystal by up to 0.2%, which is averaged out in the structure that is given."]}, "run_times": {"this_property": ["Our DFT code, r²SCAN single point with density of states (20 atoms, 175 k-points, 1,080-point k-mesh for the density of states, spin-polarised): 4.0 min on 16 vCPUs (Intel Xeon)."]}}